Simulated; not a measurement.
{"formula": "La4N2Se3", "space_group": "C2/c", "property": "point defect", "of": {"defect": "Mn on La's site", "site": ["La", "8f", 0.1647, 0.422, 0.5741]}, "method": {"name": "r²SCAN+rVV10 supercell at one k-point, searched from several starting structures in PBEsol, relaxed in VASP, given its energies by single points in our DFT code, corrected for its size, and set against HSE06's band edges", "program": "VASP 6.6.1 for the supercells' structures, with our DFT code for their energies, our DFT code for the band edges and the permittivity, and pydefect 0.10.1 for the correction", "known_error": "Twenty-nine levels of Ti to Cu, nearly all in tetrahedral semiconductors, were 0.2 eV from measured ones on average, but both in gaps of over 3.5 eV were 0.8 too high; formation energies were 0.5 eV off for Schottky and Frenkel pairs, nearly all in halides, and a like calculation of neutral oxygen vacancies was 0.8 eV off. All those tests but the oxygen vacancies' had VASP's energies for the supercells, and not our DFT code's. The cells weren't relaxed again in our DFT code, which would usually change the energies only slightly. A capture's relaxation and emission peak are more sensitive to that."}, "notes": ["Charges from +4 to −2 were calculated, in a supercell of 54 atoms whose images lie 10.3 Å apart. There, at one mean-value k-point, away from Γ, VASP relaxed 43 defect structures with PBEsol, and then, with r²SCAN+rVV10, the best at each charge that the defect held. A relaxation stops, often at its first step in the second functional, once it is predicted to gain under 4 meV more in the first or 8 meV in the second, and that gain is counted. One that runs out of steps may have up to 50 meV left. The size correction (after Kumagai and Oba) uses a static permittivity of 15 to 23 by axis.", "N₂ is taken as no richer than at 1000 K and 1 bar, and all else is at 0 K.", "The remaining notes are on the crystal's structure and ground state.", "The gap in r²SCAN+rVV10 is typically 20 to 30% too narrow, by our tests."], "caution": "Some of these results are doubtful; see the notes after them.", "structure": {"cell": {"a": 13.347, "b": 10.342, "c": 6.57, "beta": 89.96}, "sites": [["La", "8f", 0.1255, 0.1816, 0.0295], ["La", "8f", 0.1647, 0.422, 0.5741], ["N", "8f", 0.2058, 0.3745, 0.9164], ["Se", "4e", 0, 0.4031, 0.25], ["Se", "8f", 0.1162, 0.1308, 0.5356]], "relaxed_in": "r²SCAN+rVV10", "starting_structure": "a calculated one from the Materials Project"}, "values": {"host_band_gap_eV": 2.39, "stable_charges": [3, 2, 1, 0, -1], "further_charges_may_be_stable": true, "transition_levels": [{"charges": "+3/+2", "above_valence_band_eV": 0.39, "below_conduction_band_eV": 1.99}, {"charges": "+2/+1", "above_valence_band_eV": 0.44, "below_conduction_band_eV": 1.95}, {"charges": "+1/0", "above_valence_band_eV": 0.93, "below_conduction_band_eV": 1.45}, {"charges": "0/-1", "above_valence_band_eV": 1.14, "below_conduction_band_eV": 1.25}], "formation_energy_with_fermi_level_at_valence_band_top_eV": {"+4": 0.53, "+3": 0.22, "+2": 0.61, "+1": 1.05, "0": 1.99, "-1": 3.12}, "formation_energy_with_fermi_level_in_mid_gap_eV": 1.93, "growth_for_these_energies": {"favours_the_defect": "most", "chemical_potentials_from_elements_at_0_K_eV": {"Mn": -0.38, "La": -2.71}, "in_equilibrium_with": ["N₂ gas at 1000 K and 1 bar", "solid La₃NSe₃ (structure by analogy)", "solid Mn₃N₂ from the Materials Project"]}, "unpaired_electrons": {"+3": 1, "+2": 2, "+1": 3, "0": 4, "-1": 5}, "capture_of_a_carrier": {"charge_before": 0, "captures": "electron", "zero_phonon_line_eV": 1.25, "relaxation_energy_eV": 0.67, "mean_phonon_energy_meV": 50, "huang_rhys_factor": 13.4, "classical_barrier_to_nonradiative_capture_eV": 0.13, "emission_peak_if_radiative_eV": 0.58, "emission_width_at_300_K_eV": 0.5}}, "ground_state": {"method": "r²SCAN+rVV10", "program": "our DFT code", "energy_above_hull_meV_per_atom": 0, "magnetic_order": "none"}, "notes_on_the_results": {"notes": ["Aligned by the mean electrostatic potential, HSE06's valence-band top lies 0.33 eV below r²SCAN+rVV10's, and its conduction-band bottom 0.18 eV above r²SCAN+rVV10's, whose gap is 1.88 eV with the supercell's settings. Unless it is said below, a deep level stays put while those edges move, so its depth changes by that edge's shift.", "The formation energies and levels are from single points in our DFT code with r²SCAN+rVV10, at the same k-point, on the structures that VASP relaxed: the perfect cell's and the defect's at charges of +4, +3, +2, +1, 0 and −1. The elements' energies are our DFT code's too, as the chemical potentials are. The structures, the spins, the orbitals that decide which states count and the relaxation that follows a capture are VASP's. So are r²SCAN's own gap and band edges above. Any other structure's energy is VASP's, plus the two codes' difference at the nearest of those charges.", "At a charge of +3, with one unpaired electron and 79% of the atoms' spin on one Mn, it has 2 N at 1.63 to 1.67 Å and 2 Se at 2.31 to 2.42 Å, where La had 2 N at 2.37 to 2.41 Å and 4 Se at 3.06 to 3.09 Å (of which 2 Se are now 3.84 Å away), and lies 0.9 Å off the site, and one N atom has moved 1.1 Å towards the defect's site. At a charge of +2, with two unpaired electrons and 80% of the atoms' spin on one Mn, it has 2 N at 1.69 to 1.75 Å and 2 Se at 2.45 to 2.80 Å, where La had 2 N at 2.37 to 2.41 Å and 4 Se at 3.06 to 3.09 Å (of which 2 Se are now 3.68 to 3.71 Å away), and lies 0.7 Å off the site, and one N atom has moved 1.0 Å towards the defect's site. At a charge of +1, with three unpaired electrons and 91% of the atoms' spin on one Mn, it has 2 N at 1.77 Å and 1 Se at 2.38 Å, where La had 2 N at 2.37 to 2.41 Å and 4 Se at 3.06 to 3.09 Å (of which 3 Se are now 3.41 to 3.67 Å away), and lies 0.7 Å off the site. At a charge of 0, with four unpaired electrons and 93% of the atoms' spin on one Mn, it has 2 N at 1.90 Å and 1 Se at 2.45 Å, where La had 2 N at 2.37 to 2.41 Å and 4 Se at 3.06 to 3.09 Å (of which 3 Se are now 3.37 to 3.62 Å away), and lies 0.7 Å off the site. At a charge of −1, with five unpaired electrons and 95% of the atoms' spin on one Mn, it has 2 N at 2.01 Å and 1 Se at 2.75 Å, where La had 2 N at 2.37 to 2.41 Å and 4 Se at 3.06 to 3.09 Å (of which 3 Se are now 3.31 to 3.53 Å away), and lies 0.6 Å off the site.", "At a charge of 0 the defect can capture an electron from the conduction-band bottom, which frees 1.25 eV. The atoms then move, by 2.8 amu^½ Å in mass-weighted distance, and give 0.67 eV to phonons, so the emission peaks at 0.58 eV. Of that relaxation, 0.15 eV is the correction for the cell's size, mostly for the ions' polarisation beyond it. The motion and its forces are only those within the cell. By the forces that set off that motion, the phonons' mean energy is 50 meV, and so the Huang–Rhys factor is 13. That makes the band 0.43 eV wide at half its height in the cold, and 0.50 eV at 300 K. The two states' parabolas cross 0.13 eV up, which is the classical barrier to capture without light. Any error in HSE06's gap passes into these energies. Stiff modes rule the phonons' mean energy, so the Huang–Rhys factor is a lower bound. This isn't the light of a transition within Mn's own d or f shells, which wasn't calculated. In our tests in GaN, this method's emission peaks were 0.15 to 0.9 eV too low.", "It didn't settle on every site, so a lower one may have been missed. Where Mn has a partly filled d or f shell, its levels are less sure, since r²SCAN misplaces such a shell. At a charge of +4 a state with two unpaired electrons lay lowest in PBEsol, but had some of its charge in a band. So the one that was kept, with no unpaired electrons, may be an excited state, and that charge more stable than it seems. Much of the conduction-band bottom lies on La, whose 4f levels r²SCAN+rVV10 misplaces, so the defect's levels are less sure than usual.", "The charges +2 and 0 are stable by 0.10 eV at most, which is within this method's error, so they may not all be stable. Only the nearest neighbours are listed, so longer bonds may be left out.", "Another form of this crystal is 2 meV per atom lower, so this one may be unstable to a distortion that this supercell can't hold."]}, "run_times": {"this_property": ["Our DFT code, r²SCAN single point (18 atoms, 24 k-points): 17 s on 4 vCPUs (AMD EPYC).", "Our DFT code, r²SCAN single point (18 atoms, 90 k-points): 15 s on 16 vCPUs (AMD EPYC).", "Our DFT code, r²SCAN single point with band energies, 3 runs (18 atoms, 24 k-points): from 12 s (bands at 63 k-points) to 19 s (bands at 66 k-points) on 16 vCPUs, summing to 46 s.", "Our DFT code, r²SCAN single point with band energies (18 atoms, 24 k-points, bands at 15 k-points): 21 s on 4 vCPUs (AMD EPYC).", "Our DFT code, HSE06 single point with band energies (18 atoms, 36 k-points, bands at 5 k-points): 4.5 min on 32 vCPUs (AMD EPYC).", "Our DFT code, r²SCAN single point with band energies (18 atoms, 50 k-points, bands at 4 k-points): 31 s on 4 vCPUs (AMD EPYC).", "Our DFT code, r²SCAN DFPT Γ-point phonons, permittivity and Born charges with their ground state (18 atoms, 32 k-points, further k-points of its own for the field's response): 83 s on 16 vCPUs (AMD EPYC).", "pydefect, finite-size charge corrections, 45 runs: 2 to 3 s each on 4 vCPUs, summing to 1.7 min.", "Our DFT code, r²SCAN+rVV10 single point, 7 runs (54 atoms, 1 k-point): from 4.0 min to 13 min (spin-polarised, charged cell) on 4 vCPUs (Intel Xeon), summing to 55 min.", "Our DFT code, r²SCAN+rVV10 single point with band energies (18 atoms, 50 k-points, bands at 4 k-points): 51 s on 4 vCPUs (Intel Xeon).", "Its runs, timed or not, include those on the perfect crystal, and any on an element, but not those behind its hull of competing phases."]}}